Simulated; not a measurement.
{"subject": "SnO₂ with P on 4.17% of the Sn sites (1.1×10²¹ cm⁻³)", "series": ["Dopants on 4.17% of the Sn sites of SnO₂ (1.1×10²¹ cm⁻³)", "P on Sn in SnO₂"], "host": {"name": "SnO₂", "space_group": "P4_2/mnm", "conventional_vectors_ang": {"a": [4.759, 0.0, 0.0], "b": [0.0, 4.759, 0.0], "c": [0.0, 0.0, 3.201]}, "about": "Its lattice was relaxed beforehand in our DFT code, with r²SCAN.", "conduction_edge_at": "Γ", "valence_edge_at": "Γ"}, "cell": {"about": "One neutral dopant in a periodic cell with the undoped lattice, so the dopants form an ordered array, all of them substitutional, with no pairs, clusters or compensating defects. It doesn't show whether so much can be dissolved, or how much of it would be active in a real sample. In particular, one neutral dopant can't form a negative DX centre by taking another's electron.", "formula": "Sn23O48P", "nearest_dopants_apart_ang": 9.5, "vectors_ang": [[0.0, 9.519, 0.0], [-9.519, 0.0, 0.0], [4.759, 4.759, 9.603]]}, "structure": {"method": "r²SCAN in VASP 6.6.1 (our patched build), on a k-mesh of 3×3×3, through Γ, with our own optimiser. PBEsol first relaxed 6 starts with no symmetry in a cell of 72 atoms: the dopant on its site, with its neighbours moved out or in, with a bond broken in either of two ways, and shaken. r²SCAN then relaxed the lowest few there, each with the symmetry that it nearly had, and the best once more with no symmetry and a bond stretched. A form with less symmetry is taken only if it's lower by about 0.03 eV. In r²SCAN, a dopant whose valence differs from the replaced atom's began with a moment, and unless one is given lost it, or was lower without it. A hybrid's own relaxation, which wasn't run, might trap a carrier that this leaves free.", "site": "Sn site, beside 6 O", "point_group": "mmm", "keeps_the_site's_symmetry": true, "dopant's_move_ang": 0.0, "bonds_ang": ["O 1.771", "O 1.771", "O 1.771", "O 1.771", "O 1.811", "O 1.811"], "the_replaced_atom's_bonds_ang": ["O 2.058", "O 2.058", "O 2.067", "O 2.067", "O 2.067", "O 2.067"], "atoms_near_the_dopant_ang": ["P 0.000 0.000 0.000", "O -0.834 0.834 1.321", "O -0.835 0.834 -1.321", "O 0.835 -0.834 1.321", "O 0.835 -0.835 -1.321", "O 1.281 1.281 0.000", "O -1.281 -1.281 0.000", "Sn 0.000 0.000 -3.123", "Sn 0.000 0.000 3.123", "O -3.340 1.478 0.000", "O -1.478 3.340 0.000", "O 1.478 -3.340 0.000", "O 3.340 -1.478 0.000", "Sn 2.333 2.332 1.588", "Sn 2.332 2.332 -1.588", "Sn -2.332 -2.332 1.588", "Sn -2.332 -2.333 -1.588", "Sn -2.365 2.365 1.570", "Sn -2.365 2.365 -1.570", "Sn 2.365 -2.365 1.570", "Sn 2.365 -2.365 -1.570", "O 1.432 1.432 -3.190", "O -1.432 -1.432 3.190", "O -1.432 -1.432 -3.190", "O 1.432 1.432 3.190"]}, "lattice_strain": {"method": "r²SCAN in VASP 6.6.1 (our patched build): the doped cell's stress, less the undoped cell's and corrected for the plane waves' cutoff and the forces left on its atoms, over the host's stiffness. This is the strain that would free the cell, to first order, averaged over the dopant's orientations. It includes the free carriers' own effect. The bands below are at the undoped lattice, and the gap's further change is the undoped host's under this strain, in r²SCAN.", "known_error": "Against measured lattices, for 17 dopants in Si, Ge, diamond, GaAs, GaSb and two oxides, the median error in the strain over the dopants' density was 0.25 Å³, or 9%, with every sign right, which passed our check. In those oxides, Nb's in SrTiO₃ was 1% too large, and Sn's in In₂O₃ 37% too small. It has no layered host.", "mean_linear_strain_percent": -0.318, "by_axis_percent": {"across c": -0.262, "along c": -0.431}, "linear_strain_over_the_dopants'_density_ang3": -2.77, "gap's_further_change_eV": 0.115}, "bands": {"method": "Each method is a self-consistent run in VASP 6.6.1 (our patched build) on the structure above, with a Gaussian smearing of 0.08 eV and no spin–orbit coupling. Our own script unfolds its orbitals by projecting them on the host's Bloch states. A doped cell's band edge is where most of the weight of the host's edge state has gone, so the dopant's own states may lie in the gap beyond it. Where the dopant splits degenerate states, an edge or valley is the mean of those that fold onto one k-point of the cell. Changes are from the same cell with no dopant, and an edge's own shift is against the mean potential at the cores of the host's atoms beyond the dopant's neighbours. A share on an atom is that of the weight within all the atoms' spheres. Carriers count as free where over half of their orbital (or 35%, if that gives a whole number of them) lies on the host's few states nearest the edge, or nearly all on its nearest dozen, and the edge itself holds some. Two filled orbitals that share one such state evenly count as one. The plane waves reach 430 eV, with the PAW files O_GW, P_GW and Sn_d. The undoped host's Fermi surface for that many carriers comes from fine k-meshes of its primitive cell, in the same method, at 0 K, and gives the rigid bands' values. The unfolded band's shift and slope at one pair of k-points then give the values with the dopant, and those with the same carriers in a uniform background in its place. Those points lie away from the array's Bragg planes, on HSE06's surface for the nearest of 0.5, 1, 2 or 3 carriers in the cell. An ordered array also slows an orbital just by mixing in the host's states that it folds nearby, as a random alloy wouldn't. So the slope is divided by that which the same mixture of up to 14 of the nearest would have in the rigid bands. The Fermi level and the edges keep the array's repulsion between those states, except among nearly level ones, whose mean is taken. The optical mass is ne²/ε₀ωp², with ωp unscreened, so a measured plasma edge lies lower by about √ε∞. It has no enhancement by phonons. None of these functionals has the carriers' dynamical screening, which narrows a real doped crystal's gap, and only the hybrid has part of their exchange. The absorption edge is the lowest vertical transition that the carriers don't block, whether or not it's allowed, with no excitons or band tails. The band that holds no carriers is taken to shift as its edge does. The array folds host states near the conduction edge onto each other, and the dopant's self-consistent potential mixes them. The scattering potential is the root-mean-square matrix element between those that first become nearly level, about 1.50 eV from the edge and 0.65 Å⁻¹ apart, times the cell's volume. Where a second band is nearly level at the same wavevector, the mean includes the element with it too, which may be zero by symmetry. In the Born approximation the rate of scattering between them goes as its square. It isn't a mobility, and says nothing of scattering between other states. It's left out where the dopant mixes them strongly with further levels.", "known_error": "The masses missed our check against measured plasma energies: for 10 pairs of host and dopant, HSE06's median error was 32%, and the meta-GGAs' 19 to 34%. In HSE06, Mo in In₂O₃ got no mass, and counts as a miss. P in Ge was within 1%, Sn in In₂O₃ about 10% too light, C in GaAs 45% too heavy, and Nb in SrTiO₃ 65% too light. Two labs' masses for Al in ZnO themselves differ by a factor of 1.8. The rise of the absorption edge, or of the Fermi level over the valence edge, missed our check: for 10 donors in oxides and GaN, HSE06's was always above the measured one, by a median of 0.24 eV, or 82%, and the meta-GGAs' by 0.23 to 0.29 eV. It had the right order in 39 of the 41 pairs of one lab's samples that differ by over 0.05 eV. The gap's narrowing by carriers missed our check: for Si in β-Ga₂O₃ and Zn in GaAs, HSE06 gave only about 12% of that inferred from measurements, and the meta-GGAs about 5%. In our tests on F in ZnO and Al in Si, a cutoff of 620 eV with finer grids moved the meta-GGAs' change of gap, Fermi level and mass by at most 1%. For Al in 54 atoms of Si, a finer k-mesh moved HSE06's by 3%, 1% and under 1%. The array's shape matters. For 147 dopants in two shapes of cell, scaled to one concentration, r²SCAN's change of gap differed by a median of 0.012 eV (28% of it), and for one in ten by over 0.04 eV, or more than its own size. Between two shapes of cell, for 120 donors and acceptors in r²SCAN, the dopant's effect on the Fermi level differed by a median of 0.006 eV (2% of its depth), and for one in ten by over 0.04 eV (9%). Its effect on the mass differed by under 4% of the mass for nine in ten.", "HSE06, a screened hybrid": {"k_mesh": "2×2×2, shifted off Γ", "spin": "It was run without spin.", "outcome": "Each dopant gives 1 free electron to the host's conduction band, or 1.1×10²¹ cm⁻³.", "undoped_gap_eV": 2.828, "gap_change_eV": -0.434, "conduction_edge": {"shift_eV": -0.326, "weight_kept_percent": 96, "on_the_dopant_percent": 2.6}, "valence_edge": {"shift_eV": 0.108, "weight_kept_percent": 86, "on_the_dopant_percent": 0.0, "split_between": [{"shift_eV": -0.314, "weight_percent": 9}, {"shift_eV": 0.108, "weight_percent": 86}]}, "free_electrons": {"with_the_dopant": {"fermi_level_above_the_conduction_edge_eV": 1.378, "fermi_level_above_the_valence_edge_eV": 3.772, "absorption_edge's_rise_eV": 1.134, "optical_mass_in_electron_masses": 0.375, "unscreened_plasma_energy_eV": 2.06}, "undoped_in_a_uniform_background": {"gap_change_eV": -0.113, "fermi_level_above_the_conduction_edge_eV": 1.356, "absorption_edge's_rise_eV": 1.434, "optical_mass_in_electron_masses": 0.377, "unscreened_plasma_energy_eV": 2.05}, "undoped_with_rigid_bands": {"fermi_level_above_the_conduction_edge_eV": 1.317, "absorption_edge's_rise_eV": 1.507, "optical_mass_in_electron_masses": 0.386, "optical_mass_by_axis": {"across c": 0.416, "along c": 0.338}, "unscreened_plasma_energy_eV": 2.03, "states_at_the_fermi_level_per_eV_cm3": 1.7e+21}}, "band_at_the_fermi_surface": {"slope_over_the_undoped_band's": 1.03, "with_only_the_seven_nearest_put_down_to_the_array": 1.03, "with_the_array's_own_slowing": 1.02, "weight_kept_percent": 96, "on_the_dopant_percent": 2.4, "mostly_in_its_shell": "s", "on_the_replaced_atom_when_undoped_percent": 2.3}, "scattering_potential_for_electrons_eV_ang3": 4.0}, "r²SCAN, a meta-GGA": {"k_mesh": "4×4×4, shifted off Γ", "spin": "It was run without spin.", "outcome": "Each dopant gives 1 free electron to the host's conduction band, or 1.1×10²¹ cm⁻³.", "undoped_gap_eV": 1.787, "gap_change_eV": -0.332, "conduction_edge": {"shift_eV": -0.224, "weight_kept_percent": 96, "on_the_dopant_percent": 2.7}, "valence_edge": {"shift_eV": 0.108, "weight_kept_percent": 86, "on_the_dopant_percent": 0.0, "split_between": [{"shift_eV": -0.308, "weight_percent": 10}, {"shift_eV": 0.108, "weight_percent": 86}]}, "free_electrons": {"with_the_dopant": {"fermi_level_above_the_conduction_edge_eV": 1.318, "fermi_level_above_the_valence_edge_eV": 2.773, "absorption_edge's_rise_eV": 1.177, "optical_mass_in_electron_masses": 0.404, "unscreened_plasma_energy_eV": 1.98}, "undoped_in_a_uniform_background": {"gap_change_eV": -0.007, "fermi_level_above_the_conduction_edge_eV": 1.297, "absorption_edge's_rise_eV": 1.481, "optical_mass_in_electron_masses": 0.404, "unscreened_plasma_energy_eV": 1.98}, "undoped_with_rigid_bands": {"fermi_level_above_the_conduction_edge_eV": 1.293, "absorption_edge's_rise_eV": 1.484, "optical_mass_in_electron_masses": 0.405, "optical_mass_by_axis": {"across c": 0.435, "along c": 0.356}, "unscreened_plasma_energy_eV": 1.98, "states_at_the_fermi_level_per_eV_cm3": 1.8e+21}, "rigid_bands'_change_with_spin_orbit_coupling": {"fermi_level's_depth_eV": -0.001, "optical_mass_percent": 0}}, "band_at_the_fermi_surface": {"slope_over_the_undoped_band's": 1.0, "with_only_the_seven_nearest_put_down_to_the_array": 1.0, "with_the_array's_own_slowing": 0.99, "weight_kept_percent": 95, "on_the_dopant_percent": 2.6, "mostly_in_its_shell": "s", "on_the_replaced_atom_when_undoped_percent": 2.2}, "scattering_potential_for_electrons_eV_ang3": 2.0}, "TASK, a meta-GGA made for band gaps": {"k_mesh": "4×4×4, shifted off Γ", "spin": "It was run without spin.", "outcome": "Each dopant gives 1 free electron to the host's conduction band, or 1.1×10²¹ cm⁻³.", "undoped_gap_eV": 2.653, "gap_change_eV": -0.367, "conduction_edge": {"shift_eV": -0.244, "weight_kept_percent": 96, "on_the_dopant_percent": 2.8}, "valence_edge": {"shift_eV": 0.122, "weight_kept_percent": 84, "on_the_dopant_percent": 0.0, "split_between": [{"shift_eV": -0.297, "weight_percent": 11}, {"shift_eV": 0.122, "weight_percent": 84}]}, "free_electrons": {"with_the_dopant": {"fermi_level_above_the_conduction_edge_eV": 1.234, "fermi_level_above_the_valence_edge_eV": 3.52, "absorption_edge's_rise_eV": 1.061, "optical_mass_in_electron_masses": 0.41, "unscreened_plasma_energy_eV": 1.97}, "undoped_in_a_uniform_background": {"gap_change_eV": -0.021, "fermi_level_above_the_conduction_edge_eV": 1.215, "absorption_edge's_rise_eV": 1.388, "optical_mass_in_electron_masses": 0.412, "unscreened_plasma_energy_eV": 1.96}, "undoped_with_rigid_bands": {"fermi_level_above_the_conduction_edge_eV": 1.21, "absorption_edge's_rise_eV": 1.403, "optical_mass_in_electron_masses": 0.413, "optical_mass_by_axis": {"across c": 0.442, "along c": 0.366}, "unscreened_plasma_energy_eV": 1.96, "states_at_the_fermi_level_per_eV_cm3": 1.8e+21}}, "band_at_the_fermi_surface": {"slope_over_the_undoped_band's": 1.01, "with_only_the_seven_nearest_put_down_to_the_array": 1.01, "with_the_array's_own_slowing": 1.0, "weight_kept_percent": 96, "on_the_dopant_percent": 2.6, "mostly_in_its_shell": "s", "on_the_replaced_atom_when_undoped_percent": 2.3}, "scattering_potential_for_electrons_eV_ang3": 2.0}, "LAK, a meta-GGA made for gaps and bonding": {"k_mesh": "4×4×4, shifted off Γ", "spin": "It was run without spin.", "outcome": "Each dopant gives 1 free electron to the host's conduction band, or 1.1×10²¹ cm⁻³.", "undoped_gap_eV": 2.197, "gap_change_eV": -0.354, "conduction_edge": {"shift_eV": -0.241, "weight_kept_percent": 96, "on_the_dopant_percent": 2.8}, "valence_edge": {"shift_eV": 0.113, "weight_kept_percent": 86, "on_the_dopant_percent": 0.0, "split_between": [{"shift_eV": -0.3, "weight_percent": 10}, {"shift_eV": 0.113, "weight_percent": 86}]}, "free_electrons": {"with_the_dopant": {"fermi_level_above_the_conduction_edge_eV": 1.272, "fermi_level_above_the_valence_edge_eV": 3.115, "absorption_edge's_rise_eV": 1.11, "optical_mass_in_electron_masses": 0.406, "unscreened_plasma_energy_eV": 1.98}, "undoped_in_a_uniform_background": {"gap_change_eV": -0.002, "fermi_level_above_the_conduction_edge_eV": 1.253, "absorption_edge's_rise_eV": 1.443, "optical_mass_in_electron_masses": 0.407, "unscreened_plasma_energy_eV": 1.97}, "undoped_with_rigid_bands": {"fermi_level_above_the_conduction_edge_eV": 1.25, "absorption_edge's_rise_eV": 1.442, "optical_mass_in_electron_masses": 0.408, "optical_mass_by_axis": {"across c": 0.438, "along c": 0.358}, "unscreened_plasma_energy_eV": 1.97, "states_at_the_fermi_level_per_eV_cm3": 1.8e+21}}, "band_at_the_fermi_surface": {"slope_over_the_undoped_band's": 1.01, "with_only_the_seven_nearest_put_down_to_the_array": 1.0, "with_the_array's_own_slowing": 0.99, "weight_kept_percent": 95, "on_the_dopant_percent": 2.8, "mostly_in_its_shell": "s", "on_the_replaced_atom_when_undoped_percent": 2.3}, "scattering_potential_for_electrons_eV_ang3": 6.0}, "agreement": "The methods agree on the number of free carriers. At the undoped lattice the gap narrows in HSE06, r²SCAN, TASK and LAK. Against the rigid bands', the optical mass changes by no more than 8% in HSE06, r²SCAN, TASK and LAK."}, "run_times": ["PBEsol relaxation of a doped cell in VASP, 6 runs (72 atoms): 421 to 693 s each on 8 vCPUs (AMD EPYC, Intel Xeon).", "r²SCAN relaxation of a doped cell in VASP, 2 runs (72 atoms): 847 to 2,335 s each on 32 vCPUs (AMD EPYC).", "r²SCAN bands of the doped cell in VASP (72 atoms): 802 s on 32 vCPUs (Intel Xeon).", "r²SCAN stress of the doped cell in VASP (72 atoms): 1,246 s on 32 vCPUs (AMD EPYC).", "r²SCAN stress of the undoped cell in VASP (72 atoms): 1,057 s on 32 vCPUs (AMD EPYC).", "r²SCAN bands of the undoped cell in VASP (72 atoms): 1,164 s on 32 vCPUs (AMD EPYC).", "r²SCAN bands of the undoped cell with carriers in a uniform background in VASP (72 atoms): 781 s on 32 vCPUs (AMD EPYC).", "TASK bands of the doped cell in VASP (72 atoms): 935 s on 32 vCPUs (AMD EPYC).", "TASK bands of the undoped cell in VASP (72 atoms): 666 s on 32 vCPUs (AMD EPYC).", "TASK bands of the undoped cell with carriers in a uniform background in VASP (72 atoms): 576 s on 32 vCPUs (AMD EPYC).", "LAK bands of the doped cell in VASP (72 atoms): 654 s on 32 vCPUs (Intel Xeon).", "LAK bands of the undoped cell in VASP (72 atoms): 1,071 s on 32 vCPUs (Intel Xeon).", "LAK bands of the undoped cell with carriers in a uniform background in VASP (72 atoms): 673 s on 32 vCPUs (AMD EPYC).", "HSE06 bands of the doped cell in VASP (72 atoms): 6,998 s on 32 vCPUs (AMD EPYC).", "HSE06 bands of the undoped cell in VASP (72 atoms): 6,934 s on 32 vCPUs (AMD EPYC).", "HSE06 bands of the undoped cell with carriers in a uniform background in VASP (72 atoms): 5,970 s on 32 vCPUs (AMD EPYC)."]}